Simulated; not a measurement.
{"formula": "Sr3Ga3Ge2NbO14", "space_group": "P321", "property": "effective masses", "method": {"name": "r²SCAN without spin–orbit coupling or phonons, as the bare bands' conductivity masses, averaged over each edge's carriers at 300 K", "program": "The DFT code and BoltzTraP2 26.3.1"}, "notes": ["A carrier's mass is the harmonic mean over directions.", "The distance to the next band is the least at one k-point, among the states within 0.1 eV of the edge.", "Coordinates of k are in the reciprocal axes of the conventional cell.", "The remaining notes are on the crystal's structure and ground state.", "In a wide-gap oxide of Ti, V, Nb, Ta, Mo or W, the gap in r²SCAN is typically 0 to 15% below the measured edge of absorption, by our tests."], "caution": "Some of these results are doubtful; see the notes after them.", "structure": {"cell": {"a": 8.39, "c": 5.12}, "sites": [["Sr", "3e", 0.4246, 0, 0], ["Ga", "3f", 0.7519, 0, 0.5], ["Ge", "2d", "1/3", "2/3", 0.4686], ["Nb", "1a", 0, 0, 0], ["O", "2d", "1/3", "2/3", 0.8034], ["O", "6g", 0.0897, 0.2183, 0.7666], ["O", "6g", 0.1586, 0.695, 0.3201]], "relaxed_in": "r²SCAN", "starting_structure": "a calculated one from the Materials Cloud three-dimensional crystals database, as copied in the data set Massive Atomic Diversity"}, "values": {"electron_mass_mₑ": 0.94, "electron_masses_by_direction_mₑ": {"in the ab plane": 1.9, "along c": 0.47}, "electron_density_of_states_mass_mₑ": 1.0, "effective_density_of_conduction_states_at_300_K_per_cm3": 2.5e+19, "conduction_bottom_at": "Γ", "distance_to_the_next_conduction_band_eV": 0.51, "hole_mass_mₑ": 5.1, "hole_masses_by_direction_mₑ": {"in the ab plane": 17, "along c": 2.1}, "hole_density_of_states_mass_mₑ": 9.7, "effective_density_of_valence_states_at_300_K_per_cm3": 7.6e+20, "valence_top_at": "near k = (0, 0, 0.38)", "distance_to_the_next_valence_band_eV": 0.0}, "ground_state": {"method": "r²SCAN", "program": "dft", "energy_above_hull_meV_per_atom": 0, "magnetic_order": "none"}, "notes_on_the_results": {"on_the_method": {"known_error": "We have no test on bands as narrow as its holes', whose masses depend strongly on the functional, and whose real carriers often hop as small polarons, while in our tests the electrons' masses of 12 semiconductors were 8% off HSE06's."}}, "run_times": {"this_property": ["r²SCAN single point with band energies, 6 runs (23 atoms, 36 k-points): from 18 s (bands at 31 k-points) to 94 s (bands at 256 k-points) on 16 vCPUs, summing to 6.3 min.", "r²SCAN single point with band energies (23 atoms, 36 k-points, bands at 1 k-point): 21 s on 4 vCPUs (Intel Xeon).", "BoltzTraP2, band interpolation and Boltzmann transport (23 atoms, 9 bands, 479 irreducible k-points): 29 s on 4 vCPUs (AMD EPYC).", "Together these used 1.7 vCPU-hours."]}}